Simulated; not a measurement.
{"formula": "BiMn2PtO8", "space_group": "Cmmm", "property": "optical response and colour of a metal", "method": {"name": "r²SCAN+U (U = 1.7 eV on Mn)", "program": "dft", "known_error": "In our tests on 21 metals, its reflectance near 633 nm missed the measured one by 4 percentage points in the median, but by 19 to 28 in copper, TiN and AuAl₂, and in an earlier test by 38 in VN."}, "notes": ["The spectrum is that of independent particles, without local fields or spin–orbit coupling. The free electrons' damping isn't calculated, but taken as 0.1 eV. The transitions between bands are smeared by 0.1 eV, and their lifetimes, which would smooth peaks and dips, are left out.", "A reflectance is a flat surface's at normal incidence, and the colour is that of its mirror reflection in daylight. They and ε are means over polarisations. The film is free-standing and has that mean ε, and the sunlight is AM1.5G. The sphere is far smaller than the wavelength, and a value for a range is a mean over photon energy.", "These are the figures of the magnetic order that is given, and can change much with that order. The plasma energy and colour can be far off if the moments are false.", "The lowest plasmon is taken as the first energy at which ε₁ rises through zero with an ε₂ under 2, or under 5 if that zero is sharp. The strongest peak of energy loss can lie far higher.", "The remaining notes are on the crystal's structure and ground state.", "r²SCAN+U can choose the wrong magnetic order, or give one to a crystal that really has none."], "caution": "The crystal's structure or ground state is in some doubt; see the notes after the results.", "structure": {"cell": {"a": 6.446, "b": 6.486, "c": 6.327}, "sites": [["Bi", "2a", 0, 0, 0], ["Mn", "4l", 0, 0.5, 0.2607], ["Pt", "2d", 0, 0, 0.5], ["O", "4i", 0, 0.3221, 0], ["O", "4j", 0, 0.3106, 0.5], ["O", "8o", 0.2035, 0, 0.2632]], "relaxed_in": "r²SCAN+U (U = 1.7 eV on Mn)", "starting_structure": "a calculated one from the Alexandria database"}, "values": {"unscreened_plasma_energy_of_free_electrons_eV": 2.03, "least_unscreened_plasma_energy_over_polarisations_eV": 1.53, "polarisation_of_plasmon_and_onset": "along c", "lowest_plasmon_eV": 0.84, "interband_onset_eV": null, "width_of_clear_window_above_plasmon_eV": 0.0, "reflectance_percent": {"450 nm": 28, "550 nm": 24, "633 nm": 22, "650 nm": 22}, "permittivity_at_633_nm": {"ε1": 5.5, "ε2": 3.6}, "interband_ε2": {"0.5 eV": 11, "0.75 eV": 5.6, "1 eV": 3.3, "1.25 eV": 4.5, "1.5 eV": 4.6, "2 eV": 3.4, "3 eV": 6.2, "5 eV": 7.0}, "colour_CIELAB": {"L*": 56, "a*": -2, "b*": -6, "C*": 6}, "sunlight_absorbed_by_an_opaque_piece_percent": 72, "daylight_through_a_10_nm_film_percent": 64, "width_of_hyperbolic_range_eV": 0.0, "absorption_of_a_small_sphere_in_water_um2_per_um3": {"400 to 700 nm": 9.4, "700 to 1350 nm": 6.6}, "mean_interband_ε2_from_800_to_2500_nm": 5.1}, "ground_state": {"method": "r²SCAN+U", "program": "dft", "energy_above_hull_meV_per_atom": 93, "magnetic_order": "ferromagnetic"}, "notes_on_the_results": {"notes": ["The free electrons' plasma energy is 2.03 eV (1.5 along a, 2.2 along b and 2.3 along c). The plasmon is given for light polarised along c, where the crystal conducts best. With the transitions between bands, the lowest plasmon lies at 0.84 eV, where that polarisation's ε₁ rises through zero and ε₂, with the free electrons' part, is 2.3. With such a loss a zero counts only if its width is under a fifth of its energy, and this one's width is 0.14 eV, which depends on the assumed damping. By axis, the lowest plasmons are: 7.80 eV (a zero at 0.50 eV is too damped) along a, none under 8 eV (a zero at 0.98 eV is too damped) along b and 0.84 eV along c.", "Up to 8 eV, the mean ε₂ of the transitions between bands has local peaks of 5.0 at 1.7 eV and 7.3 at 5.1 eV. For light polarised along c, the ε₂ of the transitions between bands is already over 1 at 0.3 eV, the lowest energy that is looked at, so no onset is given. It is over 1 at the plasmon, so no clear window, in which it would stay under 1, opens there.", "At 633 nm, depending on the polarisation, it reflects 18% along a, 24% along b and 23% along c, a contrast of 6 points.", "Between 0.5 and 5 eV, a small sphere of it in water absorbs with its most prominent peak at 0.76 eV, where its cross-section for each volume is 13 μm² per μm³ and ε is −3.0 + 2.9i for the polarisation that absorbs most. By 5 eV that cross-section has risen further, to 41. The sphere's plasmon needs ε₁ near −3.5 and a small ε₂.", "From 0.50 eV to 0.98 eV, ε₁ is negative for one polarisation and positive for another, and that is the widest of several such stretches. But to count as hyperbolic it has to be larger in size than ε₂ in both, and no such range is 0.05 eV wide. Within that stretch it comes nearest at 0.79 eV, where ε is 4.1 + 5.9i along a, −5.3 + 8.9i along b and −1.9 + 2.7i along c.", "The remaining notes are on the crystal's structure and ground state.", "The crystal comes out as a metal with its U, which suits insulators: a U favours moments, and an order of charges or orbitals that would open a gap can be missed."]}, "run_times": {"this_property": ["r²SCAN+U single point with independent-particle optics (12 atoms, 768 k-points, 384-point k-mesh for the optics, 119 bands, k·p interpolation between the k-points, spin-polarised): 64 s on 16 vCPUs (AMD EPYC)."]}}